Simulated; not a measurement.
{"formula": "CsMnPaSe4", "space_group": "P2_1/m", "property": "magnetic ground state among collinear orders", "method": {"name": "r²SCAN+rVV10", "program": "dft", "known_error": "On insulators without a U in our tests, it told rightly whether a magnet has a net moment or is an antiferromagnet in 124 of 135, missed measured ordered moments by 0.4 μB on average, and gave an order to 9 of 22 that really have none. Its competing phases and elements may have used any of our builds. Put on one zero, their energies agreed within 0.13 meV per atom in nine of ten, but about one magnetic run in fifty ended in another state."}, "notes": ["The moments are spins alone, and a site's is that within a sphere whose radius is about 0.4 of its atom's shortest bond.", "The values with spin–orbit coupling rest on a further run, with no atom moved and the spins started along c. All the others leave it out.", "Few compounds of Pa have been made, so a missing competing phase is likelier than usual.", "Without a U, the gap in r²SCAN+rVV10 of a compound with moments on an open d shell can be several times too narrow.", "With spin–orbit coupling a gap in r²SCAN+rVV10 is usually too narrow, so it needn't be nearer the real one than the gap without."], "caution": "Some of these results are doubtful; see the notes after them.", "values": {"magnetic_order": "antiferromagnetic", "kind_of_order_is_decided_in_this_method": true, "net_moment_μB_per_formula_unit": 0.0, "site_moments_μB": {"Mn": [3.98, -3.98], "Pa": [0.18, -0.18]}, "with_spin_orbit": {"sizes_of_spin_moments_μB": {"Mn": 3.98, "Pa": 0.16}}, "without_it_on_the_same_k_points": {"sizes_of_spin_moments_μB": {"Mn": 3.98, "Pa": 0.18}}, "list_of_orders": [{"order": "spins opposed in all of the Mn–Pa pairs at 4.02 Å, all of the Mn–Mn pairs at 5.23 Å and none at 7.06 Å", "energy_meV_per_magnetic_atom": -2.4}, {"order": "the ground state's order (spins opposed in all of the Mn–Pa pairs at 4.02 Å, all of the Mn–Mn pairs at 5.23 Å and all at 7.06 Å)", "energy_meV_per_magnetic_atom": -2.3}, {"order": "spins opposed in half of the Mn–Pa pairs at 4.02 Å, half of the Mn–Mn pairs at 5.23 Å and half at 7.06 Å", "energy_meV_per_magnetic_atom": -1.5}, {"order": "parallel spins (0.4 μB on Pa)", "energy_meV_per_magnetic_atom": 0}]}, "structure": {"cell": {"a": 6.702, "b": 6.864, "c": 9.693, "beta": 109.47}, "sites": [["Cs", "2e", 0.1877, 0.25, 0.4513], ["Mn", "2e", 0.1122, 0.25, 0.8358], ["Pa", "2e", 0.6775, 0.25, 0.9484], ["Se", "2e", 0.1117, 0.25, 0.0858], ["Se", "2e", 0.744, 0.25, 0.6796], ["Se", "4f", 0.3455, 0.5148, 0.8082]], "relaxed_in": "r²SCAN+rVV10", "starting_structure": "a calculated one from the Alexandria database"}, "ground_state": {"method": "r²SCAN+rVV10", "program": "dft", "energy_above_hull_meV_per_atom": 67}, "notes_on_the_results": {"notes": ["By their coarse meshes of k-points, the list's energies can be several meV off.", "Spins are parallel out to 3.58 Å, and opposed in all of the Mn–Pa pairs at 4.02 Å and in all of the Pa–Pa pairs at 4.48 Å. The spins form alternating (010) layers, 3.4 Å apart.", "This is the lowest state found from 20 collinear starts. The list's distances and energies, per Mn or Pa atom, are from rougher runs with fewer k-points, on the structure relaxed from parallel spins. With the full k-points, and relaxed only where that promised a gain, this state lies 2.3 meV per Mn or Pa atom below parallel spins. Relaxing this order promised next to no gain, so its structure is the one to which the parallel start relaxed. The order that is lowest in the list has no final run to set against this one, so the pattern of the opposed spins is in doubt. The list leaves out further states, from −1.2 up."]}}